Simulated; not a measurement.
{"formula": "BaTi8O16", "space_group": "P-1", "property": "relaxed structure and formation energy", "method": {"name": "r²SCAN+U (U = 1.4 eV on Ti)", "program": "dft", "known_error": "On oxides and halides with a U in our tests, it missed measured formation enthalpies by 0.03 eV per atom and volumes by 1% on average. Its competing phases and elements may have used any of our builds. Put on one zero, their energies agreed within 0.13 meV per atom in nine of ten, but about one magnetic run in fifty ended in another state."}, "notes": ["A learned potential took the relaxation's first steps, and DFT finished it. No distortion of lower symmetry was looked for, except any that an order of spins or orbitals brings, so the crystal may be unstable against one.", "The hull is built from a list of measured and predicted phases of these elements, in the same method. Most of those were relaxed by a learned potential and then loosely by DFT, which in a few left the potential's cell as it was.", "The energies of the metals with a U, and of O₂, F₂ and Cl₂, each have a shift that is fitted to measured formation enthalpies.", "A label such as Ti1 counts that element's sites, in the structure's order.", "The formation energy is relative to bcc Ba, Ti's fitted energy and O₂'s fitted energy.", "In our tests on six oxides and oxyhalides of Ti or V with one d electron, the gap in r²SCAN with a U was 0.1 to 0.7 eV too narrow in three, but about 0.8 too wide in the three whose measured gaps are only 0.1 to 0.2 eV.", "r²SCAN+U can choose the wrong magnetic order, or give one to a crystal that really has none.", "A U can give moments to a compound with one d electron that really has none, as it does the metal SrVO₃, and VO₂, whose ions really pair."], "caution": "Some of these results are doubtful; see the notes after them.", "values": {"formation_energy_eV_per_atom": -3.317, "energy_above_hull_meV_per_atom": 3, "band_gap_eV": 0.61, "density_g_per_cm3": 4.19, "volume_Å3_per_atom": 12.29, "magnetic_order": "antiferromagnetic", "kind_of_order_is_decided_in_this_method": true, "net_moment_μB_per_formula_unit": 0.0, "dimensions_of_bonding": 3, "is_polar": false, "nearest_neighbours_Å": {"Ti–O": 1.86, "Ba–O": 2.89}, "neighbours": {"Ba": "10 O at 2.89 to 3.18 Å [2 more O at 3.57 Å]", "Ti1, Ti2 and Ti3": "6 O at 1.86 to 2.08 Å [TiO₆ octahedron, uneven bonds, angles 80 to 105°]", "Ti4": "6 O at 1.97 to 2.08 Å [TiO₆ octahedron, angles 80 to 98°]", "O1, O6 and O8": "3 Ti at 1.86 to 2.05 Å", "O2, O4, O5 and O7": "3 Ti at 1.92 to 2.08 Å and 1 Ba at 2.89 to 3.02 Å", "O3": "3 Ti (1 at 1.91, 1 at 1.96 and 1 at 2.05 Å) and 1 Ba at 3.18 Å"}, "shortest_distances_of_other_pairs_Å": {"Ti–Ti": 2.91, "Ba–Ti": 3.76}, "lowest_mixture_of_other_formulas": [{"formula": "BaTi7O14", "space_group": "P-1", "share_of_atoms": 0.88, "formation_energy_eV_per_atom": -3.322, "structure_is_from": "the Materials Project"}, {"formula": "TiO2", "space_group": "I4_1/amd", "share_of_atoms": 0.12, "formation_energy_eV_per_atom": -3.301, "structure_is_from": "the Materials Project"}], "energy_above_that_mixture_meV_per_atom": 3}, "structure": {"cell": {"a": 5.961, "b": 7.241, "c": 7.427, "alpha": 89.74, "beta": 78.45, "gamma": 78.26}, "sites": [["Ba", "1a", 0, 0, 0], ["Ti", "2i", 0.0716, 0.5082, 0.1797], ["Ti", "2i", 0.17, 0.808, 0.5109], ["Ti", "2i", 0.3415, 0.1812, 0.4618], ["Ti", "2i", 0.4178, 0.4886, 0.8203], ["O", "2i", 0.0258, 0.2996, 0.6168], ["O", "2i", 0.1482, 0.0382, 0.3587], ["O", "2i", 0.1517, 0.6478, 0.7161], ["O", "2i", 0.1612, 0.3508, 0.9505], ["O", "2i", 0.3135, 0.6408, 0.0531], ["O", "2i", 0.3288, 0.3662, 0.2882], ["O", "2i", 0.3478, 0.9585, 0.6391], ["O", "2i", 0.4812, 0.6964, 0.3904]], "relaxed_in": "r²SCAN+U (U = 1.4 eV on Ti)", "before_relaxation": {"source": "a calculated one from the Alexandria database", "space_group": "P-1", "cell": {"a": 5.954, "b": 7.362, "c": 7.405, "alpha": 88.26, "beta": 78.34, "gamma": 78.25}, "sites": [["Ba", "1a", 0, 0, 0], ["Ti", "2i", 0.0747, 0.509, 0.1861], ["Ti", "2i", 0.1692, 0.8127, 0.5113], ["Ti", "2i", 0.3382, 0.1777, 0.4683], ["Ti", "2i", 0.4256, 0.4733, 0.8214], ["O", "2i", 0.0237, 0.2959, 0.6229], ["O", "2i", 0.1467, 0.0429, 0.3527], ["O", "2i", 0.1666, 0.6324, 0.7127], ["O", "2i", 0.1695, 0.353, 0.9519], ["O", "2i", 0.3228, 0.6434, 0.0492], ["O", "2i", 0.3365, 0.3753, 0.2919], ["O", "2i", 0.3461, 0.957, 0.6432], ["O", "2i", 0.4842, 0.7025, 0.3806]]}}, "notes_on_the_results": {"notes": ["Through its 10 O, Ba shares faces with 2 Ti, edges with 6 Ti, and corners with 12 Ti. Through its 6 O, each Ti shares a face with 0 to 1 Ba, edges with 0 to 2 Ba and 4 Ti, and corners with 0 to 3 Ba and 4 Ti (Ti–O–Ti 128 to 133°).", "The TiO₂ in the mixture lies 8 meV per atom below its usual form, which is in space group P4_2/mnm (COD 9001681).", "Another structure of this formula, one from the Materials Project in space group C2/c, lies 1 meV per atom above the crystal, which counts as a tie, and has nearly the same volume.", "Occupations of the d shells' natural orbitals, out of 1 for each spin, with U = 1.4 eV on Ti: Ti1, majority 0.30, 0.29, 0.25, 0.15 × 2 and minority 0.29 × 2, 0.17, 0.15, 0.14; Ti2, majority 0.30 × 2, 0.20, 0.16, 0.14 and minority 0.30, 0.29, 0.17, 0.16, 0.14; Ti3, 0.30, 0.29, 0.17, 0.16, 0.15 in both spins; Ti4, majority 0.82, 0.26, 0.22, 0.12 × 2 and minority 0.24, 0.21, 0.11 × 2, 0.08.", "The electrons with a U may settle in several states, and this is the lowest that a search found in this cell.", "Whether the band gap is direct is left open, since the calculated cell, of 50 atoms, is nearly 4 copies of a smaller one, whose bands it folds together."]}, "run_times": {"relaxation_and_ground_state": ["The learned potential PET-MAD, first guess at the structure, which DFT may not use (25 atoms): 11 s on 4 vCPUs (AMD EPYC).", "r²SCAN+U single point, 29 runs: from 9 s (25 atoms, 72 k-points, light settings) to 75 s (50 atoms, 48 k-points, spin-polarised, light settings) on 16 vCPUs (AMD EPYC), summing to 17 min.", "r²SCAN+U search for the lowest filling of the orbitals (25 atoms, 12 k-points, spin-polarised, light settings): 65 s on 4 vCPUs (AMD EPYC).", "r²SCAN+U search for the lowest filling of the orbitals (50 atoms, 6 k-points, spin-polarised, light settings): 19 s on 16 vCPUs (AMD EPYC).", "r²SCAN+U relaxation, 3 runs (25 atoms): from 25 s (160 k-points, 2 steps) to 3.4 min (144 k-points, spin-polarised, 22 steps) on 16 vCPUs, summing to 4.6 min.", "r²SCAN+U single point, 2 runs (50 atoms, 36 k-points, spin-polarised, light settings): 73 s to 2.2 min each on 16 vCPUs (AMD EPYC).", "r²SCAN+U single point with band energies, 3 runs (50 atoms, 72 k-points, spin-polarised): from 63 s (bands at 15 k-points) to 2.4 min (bands at 102 k-points) on 16 vCPUs (AMD EPYC), summing to 4.7 min.", "Together these used 8.1 vCPU-hours."]}}